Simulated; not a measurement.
{"formula": "Cu4CoGe2S7", "space_group": "C2", "property": "relaxed structure and formation energy", "method": {"name": "r²SCAN", "program": "dft", "known_error": "On compounds other than oxides and halides in our tests, it missed measured formation enthalpies by 0.06 eV per atom and volumes by 1.6% on average. Its competing phases and elements may have used one too. Put on one zero, their energies agreed within 0.13 meV per atom in nine of ten, but about one magnetic run in fifty ended in another state."}, "notes": ["A learned potential took the relaxation's first steps, and DFT finished it. No distortion of lower symmetry was looked for, except any that an order of spins or orbitals brings, so the crystal may be unstable against one.", "The hull is built from a list of measured and predicted phases of these elements, in the same method. Most of those were relaxed by a learned potential and then loosely by DFT, which in a few left the potential's cell as it was.", "In our tests the cohesive energies of 22 transition metals missed by 0.4 eV per atom on average, and a compound carries its elements' errors in proportion.", "A label such as Cu1 counts that element's sites, in the structure's order.", "Our list of phases has no other structure of this formula, so none was compared.", "Its gap is called direct or indirect in the zone of the magnetic cell, which is twice as large as the crystal's primitive cell and folds its bands.", "r²SCAN can choose the wrong magnetic order, or give one to a crystal that really has none."], "caution": "Some of these results are doubtful; see the notes after them.", "structure": {"cell": {"a": 11.731, "b": 5.283, "c": 8.289, "beta": 98.02}, "sites": [["Cu", "4c", 0.1423, 0, 0.4335], ["Cu", "4c", 0.2124, 0.5056, 0.1425], ["Co", "2a", 0, 0.0104, 0], ["Ge", "4c", 0.0743, 0.5206, 0.7192], ["S", "2b", 0, 0.2644, 0.5], ["S", "4c", 0.0713, 0.7604, 0.2147], ["S", "4c", 0.1432, 0.2577, 0.9251], ["S", "4c", 0.2166, 0.7507, 0.6452]], "relaxed_in": "r²SCAN", "before_relaxation": {"source": "a calculated one from the Open Quantum Materials Database", "space_group": "C2", "cell": {"a": 11.78, "b": 5.309, "c": 8.344, "beta": 98.04}, "sites": [["Cu", "4c", 0.1423, 0, 0.4333], ["Cu", "4c", 0.2115, 0.5084, 0.1411], ["Co", "2a", 0, 0.0131, 0], ["Ge", "4c", 0.074, 0.5231, 0.721], ["S", "2b", 0, 0.2657, 0.5], ["S", "4c", 0.0713, 0.7689, 0.2108], ["S", "4c", 0.1417, 0.2551, 0.9276], ["S", "4c", 0.2173, 0.7544, 0.6456]]}}, "values": {"formation_energy_eV_per_atom": -0.441, "energy_above_hull_meV_per_atom": 1, "cohesive_energy_eV_per_atom": 3.92, "band_gap_eV": 0.65, "gap_is_direct": false, "least_direct_gap_eV": 0.75, "density_g_per_cm3": 4.46, "volume_Å3_per_atom": 18.17, "magnetic_order": "antiferromagnetic", "kind_of_order_is_decided_in_this_method": true, "net_moment_μB_per_formula_unit": 0.0, "dimensions_of_bonding": 3, "is_polar": true, "nearest_neighbours_Å": {"Ge–S": 2.22, "Cu–S": 2.27, "Co–S": 2.28}, "neighbours": {"Cu1 and Cu2": "4 S at 2.27 to 2.30 Å [CuS₄ tetrahedron]", "Co": "4 S at 2.28 Å [CoS₄ tetrahedron]", "Ge": "4 S at 2.22 to 2.33 Å [GeS₄ tetrahedron]", "S1": "2 Cu at 2.30 Å and 2 Ge at 2.33 Å", "S2 and S3": "1 Ge at 2.25 to 2.26 Å, 2 Cu at 2.27 to 2.29 Å and 1 Co at 2.28 Å", "S4": "1 Ge at 2.22 Å and 3 Cu (1 at 2.27, 1 at 2.28 and 1 at 2.29 Å)"}, "shortest_distances_of_other_pairs_Å": {"Cu–Ge": 3.63, "Cu–Cu": 3.66, "Co–Ge": 3.67, "Cu–Co": 3.69, "Ge–Ge": 3.8}, "lowest_mixture_of_other_formulas": [{"formula": "Cu2CoGeS4", "space_group": "I-42m", "share_of_atoms": 0.522, "formation_energy_eV_per_atom": -0.457, "structure_is_from": "the Materials Project"}, {"formula": "Cu5Ge2S7", "space_group": "C2", "share_of_atoms": 0.435, "formation_energy_eV_per_atom": -0.427, "structure_is_by_analogy": true}, {"formula": "Co2Ge3S3", "space_group": "R-3", "share_of_atoms": 0.025, "formation_energy_eV_per_atom": -0.415, "structure_is_from": "the Materials Project"}, {"formula": "GeS2", "space_group": "P2_1/c", "share_of_atoms": 0.019, "formation_energy_eV_per_atom": -0.402, "structure_is_from": "the Materials Project"}], "energy_above_that_mixture_meV_per_atom": 1}, "measured": ["Measured: density 4.396 g/cm³ (monoclinic, from X-ray lattice parameters)."], "notes_on_the_results": {"notes": ["Through its 4 S, Cu1 shares corners with 6 Cu (Cu–S–Cu 105 to 111°), 1 Co and 5 Ge. Through its 4 S, Cu2 shares corners with 5 Cu (Cu–S–Cu 108 to 111°), 3 Co and 4 Ge. Through its 4 S, Co shares corners with 8 Cu and 4 Ge. Through its 4 S, Ge shares corners with 9 Cu, 2 Co and 1 Ge (Ge–S–Ge 109°).", "The formation energy is relative to fcc Cu, ferromagnetic fcc Co (lower in r²SCAN than its usual form), diamond Ge and orthorhombic S₈.", "Without a U, the gap in r²SCAN of a compound with moments on an open d shell can be several times too narrow."]}, "run_times": {"relaxation_and_ground_state": ["The learned potential PET-OMat, first guess at the structure, which DFT may not use (14 atoms): 10 s on 4 vCPUs (AMD EPYC).", "r²SCAN single point, 4 runs (14 atoms): from 31 s (72 k-points, light settings) to 49 s (72 k-points, spin-polarised, light settings) on 4 vCPUs (AMD EPYC), summing to 2.7 min.", "r²SCAN single point, 11 runs (spin-polarised): from 12 s (14 atoms, 96 k-points, light settings) to 73 s (28 atoms, 96 k-points) on 16 vCPUs (AMD EPYC), summing to 5.9 min.", "r²SCAN relaxation (14 atoms, 72 k-points, spin-polarised, 6 steps): 22 s on 16 vCPUs (AMD EPYC).", "r²SCAN single point with band energies, 3 runs (28 atoms, 96 k-points, spin-polarised): from 99 s (bands at 30 k-points) to 2.5 min (bands at 89 k-points) on 16 vCPUs (AMD EPYC), summing to 6.5 min.", "Together these used 3.6 vCPU-hours."]}}